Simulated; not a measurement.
{"formula": "W3Cr3B4", "space_group": "Amm2", "property": "relaxed structure and formation energy", "method": {"name": "r²SCAN", "program": "our DFT code", "known_error": "On magnetic metals in our tests, it missed measured formation enthalpies by 0.08 eV per atom and volumes by 2% on average. Its competing phases and elements may have used any of our builds. Put on one zero, their energies agreed within 0.13 meV per atom in nine of ten, but about one magnetic run in fifty ended in another state."}, "notes": ["A learned potential took the relaxation's first steps, and DFT finished it. No distortion of lower symmetry was looked for, except any that an order of spins or orbitals brings, so the crystal may be unstable against one.", "The values with spin–orbit coupling rest on a further run, with no atom moved and the spins started along c. All the others leave it out. In our tests on six compounds, our DFT code and VASP differed by 0.01 eV per atom on average in the coupling's effect on the formation energy.", "The hull is built from a list of measured and predicted phases of these elements, in the same method. Most of those were relaxed by a learned potential and then loosely by DFT, which in a few left the potential's cell as it was.", "In our tests the cohesive energies of 22 transition metals missed by 0.4 eV per atom on average, and a compound carries its elements' errors in proportion.", "The states at the Fermi level are averaged over about 0.1 eV.", "A label such as W1 counts that element's sites, in the structure's order.", "The formation energy is relative to bcc W, antiferromagnetic bcc Cr and α-rhombohedral B.", "Our list of phases has no other structure of this formula, so none was compared.", "r²SCAN puts the magnetic metals Cr, Fe and Co too low in energy beside many of their compounds, so one that has been made can seem unstable, most of all where that element is among its competing phases. In our tests, the formation energies of CoSb, Co₂P, Zr₂Co, HfCo₂, FeGe, FeSi and Cr₃Si lay about 0.1 to 0.2 eV per atom above measured ones, but those of Pt's alloys with Cr or Fe (CrPt₃, FePt, FePt₃ and Fe₃Pt) lay about as far below.", "r²SCAN can give a metal moments that are too large, or that the real one lacks, and can choose the wrong order."], "values": {"formation_energy_eV_per_atom": -0.346, "energy_above_hull_meV_per_atom": 17, "cohesive_energy_eV_per_atom": 6.26, "band_gap_eV": 0.0, "states_at_fermi_level_per_eV_per_atom": 0.42, "unenhanced_sommerfeld_coefficient_mJ_per_K2_per_mol_of_atoms": 0.99, "density_g_per_cm3": 12.17, "volume_Å3_per_atom": 10.24, "magnetic_order": "antiferromagnetic", "kind_of_order_is_decided_in_this_method": true, "net_moment_μB_per_formula_unit": 0.0, "formation_energy_with_spin_orbit_eV_per_atom": -0.333, "band_gap_with_spin_orbit_eV": 0.0, "states_at_fermi_level_with_spin_orbit_per_eV_per_atom": 0.43, "dimensions_of_bonding": 3, "is_polar": true, "nearest_neighbours_Å": {"B–B": 1.82, "Cr–B": 2.25, "W–B": 2.31}, "neighbours": {"W1": "6 B (2 at 2.31 and 4 at 2.33 Å), 5 Cr (4 at 2.64 and 1 at 2.83 Å) and 6 W (2 at 2.97, 2 at 3.01 and 2 at 3.12 Å)", "W2": "6 B (4 at 2.32 and 2 at 2.34 Å), 6 Cr (4 at 2.61 to 2.63 and 2 at 2.98 to 2.99 Å) and 5 W at 2.89 to 3.12 Å", "Cr1": "6 B at 2.26 Å, 4 Cr at 2.62 Å and 5 W (1 at 2.83, 2 at 2.98 and 2 at 2.99 Å)", "Cr2": "4 B at 2.25 to 2.37 Å, 6 W (2 at 2.61, 2 at 2.63 and 2 at 2.64 Å) and 2 Cr at 2.62 Å", "B1": "1 B at 1.92 Å, 6 W (2 at 2.31 and 4 at 2.32 Å) and 2 Cr at 2.32 Å", "B2 and B3": "1 B at 1.82 to 1.92 Å, 4 Cr at 2.25 to 2.37 Å and 4 W at 2.32 to 2.34 Å"}, "lowest_mixture_of_other_formulas": [{"formula": "W2CrB2", "space_group": "P4/mbm", "share_of_atoms": 0.75, "formation_energy_eV_per_atom": -0.371, "structure_is_by_analogy": true}, {"formula": "CrB", "space_group": "I4_1/amd", "share_of_atoms": 0.2, "formation_energy_eV_per_atom": -0.424, "structure_is_from": "the Materials Project"}, {"formula": "Cr", "share_of_atoms": 0.05}], "energy_above_that_mixture_meV_per_atom": 17}, "structure": {"cell": {"a": 3.117, "b": 8.132, "c": 8.082}, "sites": [["W", "2a", 0, 0, 0], ["W", "4d", 0, 0.1774, 0.3268], ["Cr", "2a", 0, 0, 0.65], ["Cr", "4e", 0.5, 0.2486, 0.5758], ["B", "2b", 0.5, 0, 0.2107], ["B", "2b", 0.5, 0, 0.4482], ["B", "4e", 0.5, 0.112, 0.8183]], "relaxed_in": "r²SCAN", "before_relaxation": {"source": "a calculated one from the Alexandria database", "space_group": "Amm2", "cell": {"a": 3.098, "b": 8.181, "c": 8.15}, "sites": [["W", "2a", 0, 0, 0], ["W", "4d", 0, 0.1779, 0.3281], ["Cr", "2a", 0, 0, 0.651], ["Cr", "4e", 0.5, 0.2467, 0.5777], ["B", "2b", 0.5, 0, 0.2109], ["B", "2b", 0.5, 0, 0.4501], ["B", "4e", 0.5, 0.1119, 0.8189]]}}, "notes_on_the_results": {"notes": ["The relaxed crystal is itself among the listed phases, one from Alexandria."]}, "run_times": {"relaxation_and_ground_state": ["The learned potential PET-OMat, first guess at the structure, which DFT may not use (10 atoms): 10 s on 4 vCPUs (AMD EPYC).", "Our DFT code, r²SCAN single point, 8 runs (10 atoms): from 13 s (80 k-points, spin-polarised) to 47 s (384 k-points, spin-polarised, light settings) on 4 vCPUs (AMD EPYC), summing to 4.1 min.", "Our DFT code, r²SCAN single point, 18 runs (spin-polarised): from 15 s (10 atoms, 448 k-points, light settings) to 42 s (20 atoms, 192 k-points, light settings) on 16 vCPUs (AMD EPYC), summing to 8.5 min.", "Our DFT code, r²SCAN relaxation, 7 runs (spin-polarised): from 20 s (10 atoms, 792 k-points, 4 steps) to 55 s (20 atoms, 192 k-points, 8 steps) on 16 vCPUs (AMD EPYC), summing to 3.9 min.", "Our DFT code, r²SCAN single point with band energies (20 atoms, 432 k-points, bands at 191 k-points, spin-polarised): 71 s on 16 vCPUs (AMD EPYC).", "Our DFT code, r²SCAN single point with density of states (20 atoms, 108 k-points, 864-point k-mesh for the density of states, spin-polarised): 42 s on 16 vCPUs (AMD EPYC).", "Our DFT code, r²SCAN+SOC single point with density of states (20 atoms, 108 k-points, 864-point k-mesh for the density of states): 94 s on 16 vCPUs (AMD EPYC).", "Together these used 4.5 vCPU-hours."]}}